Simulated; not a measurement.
{"conductor": "NiAl (CsCl type)", "space_group": "Pm-3m (221)", "shape": "a free-standing (100) film with both faces ending in Al", "atoms_in_the_bare_cut's_repeat": "Al7Ni6", "nominal_thickness_nm_at_r²SCAN's_lattice": 1.86, "series": ["The (100) films of NiAl (CsCl type) with both faces ending in Al", "Conductors' bare films of about 1.8 nm in thickness"], "about": "The ballistic conductance counts the channels that are open along the current, with the atoms at rest. It's the most that this perfect periodic structure could pass, with ideal contacts, and isn't a resistivity: a real line conducts far less once it's longer than a mean free path, and roughness can scatter its surface's states most.", "method": "Plane-wave PAW DFT in VASP, in r²SCAN, PBEsol and RPBE, at 450 eV, with the datasets Al and Ni, about 15 Å of vacuum and no dipole correction. The structure is r²SCAN's, and in PBEsol and RPBE it's scaled evenly to that method's own bulk volume, without being relaxed again. The self-consistent run, which gives the work function, has a Gaussian smearing of 0.06 eV, and k-points that span 60 Å or more. In its fixed potential we took the bands and their slopes at 1040 k-points in r²SCAN, on a mesh that is 3 times as fine near the Fermi level. Our own script then continued each level linearly across its cell of that mesh, found the chemical potential at 300 K, and averaged the number of open channels over the electrons' energies. The bulk's values are calculated likewise, along the same direction. The nominal thickness is that of a layer that holds the conductor's atoms at the bulk's mean volume for an atom. The excess energy is at 0 K, over as much of the bulk crystal as its atoms make, with the rest as Al metal. That is a lower bound, as the conductor may form a richer compound before it can stand beside that element. 1 fΩ m² is 10⁻¹⁵ Ω m², and one quantum is 77.5 µS.", "structure_found_by": "It's a flat cut through the crystal. It keeps r²SCAN's bulk lattice along its plane, in the shortest repeat. PBEsol relaxed all its atoms, both as cut and from a shaken start with no symmetry. The shaken one ended no lower, to within 6 meV, so r²SCAN then relaxed the other. Longer repeats and other packings weren't searched, so it needn't be the lowest form, and a real film might reconstruct or break up. r²SCAN's relaxation has 0.1 eV of smearing, and k-points that span 40 Å or more. With those it also tried a start with parallel moments and one with mixed signs. No moment of 0.1 μB stayed that lowers the cell by 3 meV, so the final runs start with no spin.", "tests": "Our sums gave free electrons' exact conductance within 1% in one, two and three dimensions, but they can miscount at a node or a small gap, usually upwards, unless the mesh there is very fine. Several metals' bulk conductances are within about 1% of those that a second code, our DFT code, gave by another method, and CoSi's and CuAl2's within 3%. A finer mesh moved most tested bulks' by at most about 1%. In seven films, of Cu, Ru, Mo, NiAl, MoP, CoSi and NbAs, a cutoff of 600 eV, 5 Å more vacuum, denser k-points or a finer mesh for the bands moved r²SCAN's conductance by at most 1.1%, its excess energy by 0.4% and its work function by 0.03 eV (0.7%). ", "lab_check": "The conductance hasn't been checked against measurements. The work functions missed our check, on 24 clean faces of ten elements, in films of 1.5 nm or more, against Derry, Kern and Worth's recommended values (as arXiv:1902.07811 quotes them). On average r²SCAN's were 0.28 eV (5.9%) off, PBEsol's 0.20 eV (4.2%) and RPBE's 0.41 eV (8.7%), mostly too low, where our mark was 5%. Their changes between faces were 38 to 43% off, against a mark of 35%, though about 89% had the right sign.", "results": {"r²SCAN": {"ballistic_conductance_along": {"[010]": {"in_quanta_of_2e2_over_h_per_nm_of_width": 23.4, "per_area_of_the_cross_section_per_fOhm_m2": 0.974, "the_bulk's_per_fOhm_m2": 0.988, "over_the_bulk's": 0.986, "quanta_with_the_chemical_potential_shifted_by_eV": {"-0.2": 23.8, "-0.1": 23.3, "+0.1": 24.2, "+0.2": 23.9}, "conductivity_over_the_bulk's_if_all_states_had_one_lifetime": 0.954}, "[011]": {"in_quanta_of_2e2_over_h_per_nm_of_width": 23.8, "per_area_of_the_cross_section_per_fOhm_m2": 0.991, "the_bulk's_per_fOhm_m2": 1.03, "over_the_bulk's": 0.964, "quanta_with_the_chemical_potential_shifted_by_eV": {"-0.2": 24.5, "-0.1": 23.8, "+0.1": 24.5, "+0.2": 24.5}, "conductivity_over_the_bulk's_if_all_states_had_one_lifetime": 0.954}}, "density_of_states_at_the_chemical_potential_per_eV_and_atom_of_the_conductor": 0.445, "the_bulk's_density_of_states": 0.391, "work_function_eV": 3.9, "excess_energy_eV_per_atom": 0.117, "excess_energy_per_nominal_surface_J_m2": 1.49}, "PBEsol": {"lengths_scaled_by": 1.0003, "ballistic_conductance_along": {"[010]": {"in_quanta_of_2e2_over_h_per_nm_of_width": 23.7, "per_area_of_the_cross_section_per_fOhm_m2": 0.989, "the_bulk's_per_fOhm_m2": 0.995, "over_the_bulk's": 0.994, "quanta_with_the_chemical_potential_shifted_by_eV": {"-0.2": 24.0, "-0.1": 23.3, "+0.1": 24.7, "+0.2": 24.5}, "conductivity_over_the_bulk's_if_all_states_had_one_lifetime": 0.951}, "[011]": {"in_quanta_of_2e2_over_h_per_nm_of_width": 24.2, "per_area_of_the_cross_section_per_fOhm_m2": 1.01, "the_bulk's_per_fOhm_m2": 1.03, "over_the_bulk's": 0.976, "quanta_with_the_chemical_potential_shifted_by_eV": {"-0.2": 24.6, "-0.1": 23.9, "+0.1": 25.1, "+0.2": 25.0}, "conductivity_over_the_bulk's_if_all_states_had_one_lifetime": 0.951}}, "density_of_states_at_the_chemical_potential_per_eV_and_atom_of_the_conductor": 0.49, "the_bulk's_density_of_states": 0.401, "work_function_eV": 3.98, "excess_energy_eV_per_atom": 0.119, "excess_energy_per_nominal_surface_J_m2": 1.51}, "RPBE": {"lengths_scaled_by": 1.0186, "ballistic_conductance_along": {"[010]": {"in_quanta_of_2e2_over_h_per_nm_of_width": 23.9, "per_area_of_the_cross_section_per_fOhm_m2": 0.979, "the_bulk's_per_fOhm_m2": 0.966, "over_the_bulk's": 1.01, "quanta_with_the_chemical_potential_shifted_by_eV": {"-0.2": 23.7, "-0.1": 23.1, "+0.1": 24.6, "+0.2": 24.3}, "conductivity_over_the_bulk's_if_all_states_had_one_lifetime": 0.962}, "[011]": {"in_quanta_of_2e2_over_h_per_nm_of_width": 24.4, "per_area_of_the_cross_section_per_fOhm_m2": 0.996, "the_bulk's_per_fOhm_m2": 0.997, "over_the_bulk's": 1.0, "quanta_with_the_chemical_potential_shifted_by_eV": {"-0.2": 24.4, "-0.1": 23.7, "+0.1": 24.9, "+0.2": 24.7}, "conductivity_over_the_bulk's_if_all_states_had_one_lifetime": 0.962}}, "density_of_states_at_the_chemical_potential_per_eV_and_atom_of_the_conductor": 0.533, "the_bulk's_density_of_states": 0.425, "work_function_eV": 3.85, "excess_energy_eV_per_atom": 0.105, "excess_energy_per_nominal_surface_J_m2": 1.29}}, "agreement_on_the_conductance_per_area": {"[010]": {"range_across_methods_as_percent_of_their_mean": 2, "it_is": "within 3% of the bulk's in at least one method"}, "[011]": {"range_across_methods_as_percent_of_their_mean": 2, "it_is": "within 3% of the bulk's in at least one method"}}, "inside_the_film": {"about": "In r²SCAN. The shares of the conductance along [010] weigh each state by its projections on the atoms' spheres, which favour d orbitals.", "layers": 13, "spacings_of_the_top_layers_in_the_bulk_and_here_A": [[1.431, 1.323], [1.431, 1.493], [1.431, 1.441]], "percent_of_the_conductance_by_layer_from_the_top": [["Al", 2.4], ["Ni", 14.3], ["Al", 1.3], ["Ni", 13.5], ["Al", 1.4], ["Ni", 16.4], ["Al", 1.5], ["Ni", 16.4], ["Al", 1.4], ["Ni", 13.5], ["Al", 1.3], ["Ni", 14.3], ["Al", 2.4]]}, "structure_in_r²SCAN": {"repeat_A": [[2.8616, 0.0, 0.0], [0.0, 2.8616, 0.0]], "currents'_directions": {"[010]": [1.0, 0.0, 0.0], "[011]": [0.707, 0.707, 0.0]}, "atoms_A": [["Al", 1.431, 1.431, 7.559], ["Ni", 2.862, 2.862, 8.882], ["Al", 1.431, 1.431, 10.375], ["Ni", 2.862, 2.862, 11.817], ["Al", 1.431, 1.431, 13.242], ["Ni", 2.862, 2.862, 14.666], ["Al", 1.431, 1.431, 16.1], ["Ni", 2.862, 2.862, 17.534], ["Al", 1.431, 1.431, 18.958], ["Ni", 2.862, 2.862, 20.383], ["Al", 1.431, 1.431, 21.825], ["Ni", 2.862, 2.862, 23.318], ["Al", 1.431, 1.431, 24.641]]}, "run_times": ["r²SCAN relaxation of a bulk crystal, in VASP, 4 runs (1 to 2 atoms): 11 to 28 s each on 16 vCPUs (AMD EPYC).", "r²SCAN bands of a bulk crystal, in VASP (2 atoms): 209 s on 16 vCPUs (AMD EPYC).", "PBEsol relaxation of a bulk crystal, in VASP, 4 runs (1 to 2 atoms): 6 to 8 s each on 16 vCPUs (AMD EPYC).", "PBEsol bands of a bulk crystal, in VASP (2 atoms): 84 s on 16 vCPUs (AMD EPYC).", "RPBE relaxation of a bulk crystal, in VASP, 4 runs (1 to 2 atoms): 6 to 10 s each on 16 vCPUs (AMD EPYC).", "RPBE bands of a bulk crystal, in VASP (2 atoms): 85 s on 16 vCPUs (AMD EPYC).", "PBEsol relaxation of a film, in VASP, 2 runs (13 atoms): 78 to 546 s each on 16 vCPUs (AMD EPYC, Intel Xeon).", "r²SCAN relaxation of a film, in VASP (13 atoms): 297 s on 16 vCPUs (AMD EPYC).", "r²SCAN single point of a film, in VASP, 2 runs (13 atoms): 392 to 520 s each on 16 vCPUs (AMD EPYC).", "r²SCAN bands of a film, in VASP (13 atoms): 3,638 s on 16 vCPUs (AMD EPYC).", "r²SCAN single point of a bulk crystal, in VASP, 2 runs (1 to 2 atoms): 20 to 59 s each on 16 vCPUs (AMD EPYC).", "PBEsol bands of a film, in VASP (13 atoms): 1,430 s on 16 vCPUs (AMD EPYC).", "PBEsol single point of a bulk crystal, in VASP, 2 runs (1 to 2 atoms): 5 to 14 s each on 16 vCPUs (AMD EPYC).", "RPBE bands of a film, in VASP (13 atoms): 1,404 s on 16 vCPUs (Intel Xeon).", "RPBE single point of a bulk crystal, in VASP, 2 runs (1 to 2 atoms): 26 to 37 s each on 16 vCPUs (AMD EPYC)."]}